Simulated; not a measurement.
{"formula": "Sr2GaTaO6", "space_group": "Fm-3m", "property": "relaxed structure and formation energy", "method": {"name": "r²SCAN", "program": "dft", "known_error": "On oxides and halides in our tests, it missed measured formation enthalpies by 0.07 eV per atom and volumes by 1% on average. Its competing phases and elements may have used any of our builds. Put on one zero, their energies agreed within 0.13 meV per atom in nine of ten, but about one magnetic run in fifty ended in another state."}, "notes": ["A learned potential took the relaxation's first steps, and DFT finished it. No distortion of lower symmetry was looked for, except any that an order of spins or orbitals brings, so the crystal may be unstable against one.", "The values with spin–orbit coupling rest on a further run, with no atom moved. All the others leave it out.", "The hull is built from a list of measured and predicted phases of these elements, in the same method. Most of those were relaxed by a learned potential and then loosely by DFT, which in a few left the potential's cell as it was.", "In our tests the cohesive energies of 22 transition metals missed by 0.4 eV per atom on average, and a compound carries its elements' errors in proportion.", "In a wide-gap oxide of Ti, V, Nb, Ta, Mo or W, the gap in r²SCAN is typically 0 to 15% below the measured edge of absorption, by our tests.", "With spin–orbit coupling a gap in r²SCAN is usually too narrow, so it needn't be nearer the real one than the gap without."], "values": {"formation_energy_eV_per_atom": -3.048, "energy_above_hull_meV_per_atom": 0, "cohesive_energy_eV_per_atom": 6.19, "band_gap_eV": 4.51, "gap_is_direct": true, "least_direct_gap_eV": 4.51, "density_g_per_cm3": 7.05, "volume_Å3_per_atom": 12.29, "magnetic_order": "none", "formation_energy_with_spin_orbit_eV_per_atom": -3.047, "band_gap_with_spin_orbit_eV": 4.4, "least_direct_gap_with_spin_orbit_eV": 4.4, "dimensions_of_bonding": 3, "is_polar": false, "nearest_neighbours_Å": {"Ga–O": 1.97, "Ta–O": 1.97, "Sr–O": 2.79}, "neighbours": {"Sr": "12 O at 2.79 Å [SrO₁₂ cuboctahedron]", "Ga": "6 O at 1.97 Å [GaO₆ octahedron]", "Ta": "6 O at 1.97 Å [TaO₆ octahedron]", "O": "1 Ga at 1.97 Å, 1 Ta at 1.97 Å (Ga–O–Ta 180°) and 4 Sr at 2.79 Å"}, "shortest_distances_of_other_pairs_Å": {"Sr–Ga": 3.42, "Sr–Ta": 3.42, "Sr–Sr": 3.95, "Ga–Ta": 3.95}, "lowest_mixture_of_other_formulas": [{"formula": "Sr5Ta4O15", "space_group": "P-3c1", "share_of_atoms": 0.6, "formation_energy_eV_per_atom": -3.329, "structure_is_from": "the Materials Project"}, {"formula": "Sr3Ga4O9", "space_group": "P-1", "share_of_atoms": 0.4, "formation_energy_eV_per_atom": -2.548, "structure_is_from": "the Materials Project"}], "energy_above_that_mixture_meV_per_atom": -32}, "measured": ["Measured at 298 K, in space group I4/m: a = 5.575 Å and c = 7.895 Å (Barnes et al., Acta Crystallographica B, 2006; COD 2100516). The relaxed volume is 0.2% larger. The relaxed crystal is more symmetric than the measured one: its atoms are displaced by up to 0.14 Å.", "Measured on Sr2TaGaO6 (I4/m): volume 12.27 Å³/atom (298 K, diffraction)."], "structure": {"cell": {"a": 7.892}, "sites": [["Sr", "8c", 0.25, 0.25, 0.25], ["Ga", "4a", 0, 0, 0], ["Ta", "4b", 0.5, 0.5, 0.5], ["O", "24e", 0.2498, 0, 0]], "relaxed_in": "r²SCAN", "before_relaxation": {"source": "a calculated one from the Open Quantum Materials Database", "space_group": "Fm-3m", "cell": {"a": 7.905}, "sites": [["Sr", "8c", 0.25, 0.25, 0.25], ["Ga", "4a", 0, 0, 0], ["Ta", "4b", 0.5, 0.5, 0.5], ["O", "24e", 0.2496, 0, 0]]}}, "notes_on_the_results": {"notes": ["Through its 12 O, Sr shares faces with 6 Sr, 4 Ga and 4 Ta, and corners with 12 Sr. Through its 6 O, Ga shares faces with 8 Sr, and corners with 6 Ta. Through its 6 O, Ta shares faces with 8 Sr, and corners with 6 Ga.", "The formation energy is relative to fcc Sr (ferromagnetic in r²SCAN, unlike the real metal; the moments lower that metal by about 8 meV per Sr atom), α-Ga, bcc Ta and O₂ molecules.", "Another structure of this formula, a measured one (COD 2100516) in space group I4/m, lies 2 meV per atom below the crystal, which counts as a tie, and has nearly the same volume.", "No moments survive from a start with parallel spins.", "The band gap is direct, at Γ."]}, "run_times": {"relaxation_and_ground_state": ["The learned potential PET-MAD, first guess at the structure, which DFT may not use (10 atoms): 10 s on 4 vCPUs (AMD EPYC).", "r²SCAN single point, 3 runs (10 atoms): from 6 s (7×7×7 k-mesh) to 8 s (4×4×4 k-mesh, spin-polarised) on 4 vCPUs (AMD EPYC), summing to 21 s.", "r²SCAN relaxation (10 atoms, 4×4×4 k-mesh, 5 steps): 7 s on 4 vCPUs (AMD EPYC).", "r²SCAN single point with band energies, 2 runs (10 atoms, 4×4×4 k-mesh): 5 s (bands at 2 k-points) and 10 s (bands at 32 k-points) on 4 vCPUs (AMD EPYC).", "r²SCAN+SOC single point with band energies (10 atoms, 4×4×4 k-mesh, bands at 5 k-points): 12 s on 4 vCPUs (AMD EPYC).", "r²SCAN+SOC single point with band energies (10 atoms, 4×4×4 k-mesh, with a search for the band edges over many further k-points): 6 s on 16 vCPUs (AMD EPYC).", "Together these used 5.9 vCPU-minutes."]}}